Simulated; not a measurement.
{"formula": "Ba(IO3)2·H2O", "space_group": "C2/c", "property": "relaxed structure and ground state", "method": {"name": "PBE+D3", "program": "dft", "in_general": "The crystal is relaxed with density functional theory in a plane-wave PAW code, using PBE+D3, with spin. That is PBE, a GGA functional, with the D3(BJ) correction for dispersion forces. DFT starts from a learned potential's guess (PET-MAD or PET-OMat) where that lies near the starting structure, and from the starting structure too where the guess goes far. A few collinear magnetic orders are tried wherever a moment survives, and the relaxation keeps the starting symmetry unless such an order lowers it. All this is at 0 K, for perfectly ordered crystals, without zero-point energy, spin–orbit coupling or a Hubbard U."}, "values": {"volume_Å3_per_atom": 15.04, "density_g_per_cm3": 4.65, "formation_energy_eV_per_atom": -1.106, "band_gap_eV": 3.61, "least_direct_gap_eV": 3.67, "magnetic_order": "none"}, "structure": {"cell": {"a": 13.282, "b": 8.031, "c": 9.002, "beta": 131.25}, "sites": [["Ba", "4e", 0, 0.1377, 0.25], ["H", "8f", 0.0333, 0.2651, 0.8643], ["I", "8f", 0.1839, 0.465, 0.693], ["O", "4e", 0, 0.8046, 0.25], ["O", "8f", 0.083, 0.342, 0.087], ["O", "8f", 0.1484, 0.0526, 0.6359], ["O", "8f", 0.1825, 0.4077, 0.4949]], "relaxed_in": "PBE+D3", "starting_structure": "a measured one from the Crystallography Open Database", "before_relaxation": {"space_group": "C2/c", "cell": {"a": 13.169, "b": 7.987, "c": 9.048, "beta": 131.23}, "sites": [["Ba", "4e", 0, 0.1412, 0.25], ["H", "8f", 0.0321, 0.26, 0.8604], ["I", "8f", 0.1882, 0.4663, 0.6974], ["O", "4e", 0, 0.8015, 0.25], ["O", "8f", 0.0892, 0.343, 0.0969], ["O", "8f", 0.145, 0.0503, 0.6326], ["O", "8f", 0.1864, 0.4098, 0.5028]]}}, "measured": ["Measured at an unlisted temperature: a = 13.169 Å, b = 7.987 Å, c = 9.048 Å and β = 131.23° (Kellersohn et al., Acta Crystallographica B, 1992; COD 2100756). The relaxed volume is 0.9% larger. In the measured cell, the relaxed fractional coordinates put every atom within 0.08 Å of its measured place."], "notes_on_the_results": {"notes": ["Relaxed Ba(IO₃)₂·H₂O: space group C2/c, 24 atoms in the primitive cell, 15.04 Å³ per atom, 4.65 g/cm³", "Neighbours: Ba has 11 O at 2.67 to 3.23 Å. H has 1 O at 0.98 Å, and faces 1 O at 1.76 Å (O–H···O 165°). I has 3 O (1 at 1.82, 1 at 1.83 and 1 at 1.85 Å) [IO₃ trigonal pyramid]. O1 has 2 H at 0.98 Å (111° apart) and 1 Ba at 2.67 Å. O2 has 1 H at 1.76 Å on another atom, 1 I at 1.85 Å and 1 Ba at 2.86 Å. O3 has 1 I at 1.82 Å and 2 Ba at 2.72 and 3.15 Å. O4 has 1 I at 1.83 Å and 2 Ba at 2.90 and 3.23 Å.", "Formation energy: −1.106 eV per atom, from bcc Ba (space group Im-3m), H₂ molecules, solid I₂ (space group Cmce) and O₂ molecules.", "Magnetism: no moments survive from a start with parallel spins.", "Band gap (PBE+D3): 3.61 eV, indirect, from a point near k = (0, 0.54, 0) to the zone-boundary point k = (0.5, 0.5, 0). The least direct gap is 3.67 eV, at a point near k = (0.37, 0.52, 0.01). Here k is in the reciprocal axes of the conventional cell."]}, "run_times": {"this_calculation": ["PBE+D3 single point, 2 runs (24 atoms): 10 s (3×3×3 k-mesh, spin-polarised) and 12 s (108 k-points) on 4 vCPUs (AMD EPYC).", "PBE+D3 relaxation (24 atoms, 3×3×3 k-mesh, 8 steps): 9 s on 16 vCPUs (AMD EPYC).", "PBE+D3 single point with band energies (24 atoms, 3×3×3 k-mesh, bands at 70 k-points): 6 s on 16 vCPUs (AMD EPYC).", "PBE+D3 single point with band energies, 2 runs (24 atoms, 3×3×3 k-mesh): 8 s (bands at 16 k-points) and 8 s (bands at 15 k-points) on 4 vCPUs (AMD EPYC).", "s-dftd3, D3 dispersion energies at several volumes (24 atoms): 1 s on 4 vCPUs (AMD EPYC).", "Together these used 6.6 vCPU-minutes."]}}